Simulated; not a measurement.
{"formula": "CaMg2Pd4Sn", "space_group": "R-3m", "property": "plasma frequency and Fermi velocity", "method": {"name": "r²SCAN", "program": "The DFT code and BoltzTraP2 26.3.1", "known_error": "In our tests on 28 metals, its plasma frequencies missed the measured ones by 13% in the median and were mostly too high, most of all in the magnets Fe and FeSn, at 1.7 and 2.6 times the measured."}, "notes": ["BoltzTraP2 interpolated the bands from 1030 irreducible k-points. The sums over the Fermi surface are at 300 K, without spin–orbit coupling. The plasma frequency is Drude's, unscreened. All electrons are taken to have one mean free path λ, which isn't calculated. Correlations that make electrons heavier are left out."], "values": {"plasma_frequency_eV": 5.56, "rms_fermi_velocity_1e5_m_per_s": 8.13, "resistivity_times_mean_free_path_1e-16_ohm_m2": 13.3, "lowest_plasma_frequency_eV": 4.74, "highest_plasma_frequency_eV": 5.93, "resistivity_times_mean_free_path_along_best_axis_1e-16_ohm_m2": 11.9, "resistivity_times_mean_free_path_along_worst_axis_1e-16_ohm_m2": 17.4}, "structure": {"cell": {"a": 4.64, "c": 22.69}, "sites": [["Ca", "3a", 0, 0, 0], ["Mg", "6c", 0, 0, 0.25], ["Pd", "6c", 0, 0, 0.1303], ["Pd", "6c", 0, 0, 0.3818], ["Sn", "3b", 0, 0, 0.5]], "relaxed_in": "r²SCAN", "starting_structure": "a calculated one from the Alexandria database"}, "ground_state": {"method": "r²SCAN", "program": "dft", "energy_above_hull_meV_per_atom": 94, "magnetic_order": "none"}, "notes_on_the_results": {"notes": ["The plasma frequency is 5.93 eV in the ab plane and 4.74 along c, with a root mean square of 5.56. On their own k-mesh, these sums have 0.32 states per eV and atom at the Fermi level.", "The resistivity times λ is 11.9 × 10⁻¹⁶ Ω m² in the ab plane and 17.4 along c, with a harmonic mean of 13.3."]}, "run_times": {"this_property": ["r²SCAN single point with band energies, 2 runs (8 atoms, 392 k-points): 19 s (bands at 144 k-points) and 21 s (bands at 58 k-points) on 4 vCPUs.", "r²SCAN single point with band energies, 5 runs (8 atoms, 392 k-points): from 10 s (bands at 396 k-points) to 17 s (bands at 1,030 k-points) on 16 vCPUs (AMD EPYC), summing to 70 s.", "BoltzTraP2, band interpolation and Boltzmann transport, 4 runs (8 atoms, 4 bands): from 9 s (58 irreducible k-points) to 16 s (1,030 irreducible k-points) on 4 vCPUs (AMD EPYC), summing to 48 s.", "Together these used 25 vCPU-minutes."]}}